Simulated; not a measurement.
{"formula": "BaSrHfSnO6", "space_group": "F-43m", "property": "surface energy and band edges", "of": {"face": "(3 1 1)", "terminations": ["2 O (out of BaO3), with Hf at 0.62 Å beneath it as cut", "BaO (out of BaO3), with Sn at 0.62 Å beneath it as cut"]}, "method": {"name": "r²SCAN on a slab", "program": "dft"}, "notes": ["The cut shares one plane's atoms unevenly between the two sides, and a face that ends in a whole plane can have very different values.", "The cut breaks 12.4 Ba–O (2.91 Å), 12.4 Sr–O (2.91 Å), 7.1 Sn–O (2.05 Å) and 1.8 Hf–O (2.07 Å) bonds per nm², for the two new faces together.", "The slab's two sides differ, so its energy and stress are their means, and any pair of numbers is in the order of the terminations.", "The slab is bare and stoichiometric. A learned potential (PET-OMat) chose its cut.", "The values leave out spin–orbit coupling.", "The remaining notes are on the crystal's structure and ground state.", "The gap in r²SCAN is typically 20 to 30% too narrow, by our tests."], "caution": "Some of these results are doubtful; see the notes after them.", "values": {"mean_surface_energy_J_per_m2": null, "ionisation_energy_eV": null, "electron_affinity_eV": null}, "structure": {"cell": {"a": 8.242}, "sites": [["Ba", "4a", 0, 0, 0], ["Sr", "4b", 0.5, 0.5, 0.5], ["Hf", "4c", 0.25, 0.25, 0.25], ["Sn", "4d", 0.75, 0.75, 0.75], ["O", "24g", -0.0008, 0.25, 0.25]], "relaxed_in": "r²SCAN", "starting_structure": "a calculated one from the Materials Project", "slab": {"atoms": 80, "thickness_A": 19.9, "surface_cell": {"a": 5.83, "b": 10.09, "gamma": 106.8}}}, "ground_state": {"method": "r²SCAN", "program": "dft", "energy_above_hull_meV_per_atom": 19, "magnetic_order": "none"}, "notes_on_the_results": {"notes": ["As cut, the slab has an electric field inside, from a polar cut or from charge that passes between its sides, and it wasn't relaxed. Another termination of this face needn't have one. Such a field tilts a slab's levels, and makes its energy depend on its thickness. So its figures are unreliable, and none is given as a value."], "on_the_method": {"known_error": "None applies, since it gives no value."}}, "run_times": {"this_property": ["The learned potential PET-OMat, first guess at the structure, which DFT may not use (10 atoms): 10 s on 4 vCPUs (Intel Xeon).", "The learned potential PET-OMat, screening and relaxations of candidate slabs, 4 runs (at most 128 atoms): from 40 s (1 face) to 5.2 min (8 faces) on 16 vCPUs (AMD EPYC), summing to 10 min.", "r²SCAN single point, 11 runs (cell with vacuum): from 29 s (50 atoms, 16 k-points) to 10 min (80 atoms, 60 k-points) on 16 vCPUs (Intel Xeon), summing to 44 min.", "r²SCAN single point, 10 runs: from 8 s (10 atoms, 80 k-points) to 4.5 min (10 atoms, 1,512 k-points) on 4 vCPUs, summing to 14 min.", "r²SCAN relaxation in a fixed cell (30 atoms, 9 k-points, cell with vacuum, 6 steps): 38 s on 4 vCPUs (AMD EPYC 9R45).", "r²SCAN relaxation in a fixed cell, 2 runs (cell with vacuum): 36 s (50 atoms, 9 k-points, 7 steps) and 68 s (60 atoms, 6 k-points, 8 steps) on 16 vCPUs (Intel Xeon).", "r²SCAN relaxation in a fixed cell (40 atoms, 6 k-points, cell with vacuum, 6 steps): 5 s on one H100 GPU.", "r²SCAN single point with band energies, 2 runs (cell with vacuum): 87 s (50 atoms, 16 k-points, bands at 28 k-points) and 2.4 min (60 atoms, 12 k-points, bands at 22 k-points) on 16 vCPUs (Intel Xeon).", "r²SCAN single point with band energies (10 atoms, 4×4×4 k-mesh, bands at 1 k-point): 8 s on 4 vCPUs (Intel Xeon).", "HSE06 single point with band energies (10 atoms, 4×4×4 k-mesh, bands at 1 k-point): 17 s on 16 vCPUs (AMD EPYC).", "HSE06 single point, 2 runs (cell with vacuum): 59 s (30 atoms, 9 k-points) and 84 s (40 atoms, 6 k-points) on 16 vCPUs (Intel Xeon).", "Together these used 18 vCPU-hours and 5 s of an H100.", "These runs were for 6 cuts of its faces together."]}}